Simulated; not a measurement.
{"material": "amorphous Sc₀.₈Zr₀.₂O₁.₃₇N₀.₁₅ on GaN", "family": "amorphous insulators on GaN and silicon carbide", "design": {"channel": "GaN", "host": "Sc", "guest": "Zr", "share": 0.2, "nitrogen": 0.1}, "what": "one cell of amorphous Sc₀.₈Zr₀.₂O₁.₃₇N₀.₁₅", "formula": "Sc32Zr8N6O55", "method": "Quenched from the melt with the learned potential PET-MAD, which also gave the vibrations, and relaxed with its cell in r²SCAN (our DFT code). The gap with vibrations is from one snapshot, so its difference from the gap at rest is noisy. A gap is at Γ. It passes over one filled level for every 20 anions, and up to as many empty ones that are spread over fewer than ten atoms. The optical permittivity is from r²SCAN in VASP.", "check_against_measurements": {"summary": "Barriers for holes were compared with 18 photoemission values from three groups, mostly of simple oxides on GaN. A change of insulator within one group's values was 0.63 eV off, against 1.03 eV for predicting no change, but among the metal oxides alone it was hardly better than predicting no change. Barriers for electrons failed the same check (1.6 eV off, no better than no change), and oxynitrides, the interface's own dipole and the other properties are unchecked.", "properties": {"barrier for holes": {"bar": "missed, with an error in a change of 0.63 eV, where 0.5 was allowed and predicting no change gives 1.03", "least_change_taken_as_resolved": "0.65 eV"}}, "failed": {"barrier for electrons": "an error in a change of 1.63 eV, against a bar of 0.50 and 1.60 for predicting no change"}}, "known_limit": "Against 12 measured cases on GaN and SiC, ten of this method's conduction edges were within about 0.8 eV, as often high as low. MgO's was about 3 eV too low, and that of an oxide of Al and Ti 1.5 eV too high. So a change in the barrier for electrons between insulators was no better than predicting none.", "caveats": ["By our own rule, a cell is partly crystallised if its cations' strongest Bragg peak is over half a perfect crystal's. Glassy ones have 0.15 to 0.4 of it, and some lie between.", "The hybrid's gaps of these glasses can miss those of real films by about 2 eV either way. Silica's is 9.9 eV against a measured 8.9 (Afanas'ev and Stesmans, 2000), and MgO's barriers on GaN are 2.3 eV for holes and 0.1 for electrons, against a measured 1.2 and 2.8 (Supardan and colleagues, 2019)."], "quench_ps": 14.1, "partly_crystallised": false, "gap_ev": {"r2scan": 3.439, "hse06": 4.372, "dielectric_dependent_pbe0": 4.873, "dielectric_dependent_pbe0_with_vibrations": 4.72}, "cations": {"Sc": {"anions_around": 5.938, "median_bond_angstrom": 2.125}, "Zr": {"anions_around": 6.25, "median_bond_angstrom": 2.131}}, "largest_force_left_ev_angstrom": 0.04, "structure_from_learned_potential": {"lattice_angstrom": [[10.85, 0.0, 0.0], [0.0, 10.85, 0.0], [0.0, 0.0, 10.85]], "sites_fractional": [["O", 0.5633, 0.2546, 0.5914], ["Sc", 0.4402, 0.4608, 0.7037], ["Sc", 0.0866, 0.0212, 0.6108], ["O", 0.8631, 0.6252, 0.907], ["Sc", 0.3762, 0.0549, 0.3076], ["O", 0.4492, 0.5257, 0.172], ["O", 0.5612, 0.4326, 0.3728], ["Sc", 0.0468, 0.1855, 0.1553], ["O", 0.615, 0.6083, 0.0109], ["O", 0.2568, 0.4258, 0.2936], ["Sc", 0.5387, 0.014, 0.0739], ["O", 0.3917, 0.5568, 0.857], ["O", 0.5877, 0.4054, 0.8283], ["O", 0.2028, 0.1973, 0.5738], ["Zr", 0.5019, 0.6022, 0.4609], ["Sc", 0.3049, 0.1834, 0.0528], ["O", 0.936, 0.349, 0.146], ["O", 0.709, 0.017, 0.4282], ["Sc", 0.1239, 0.8519, 0.3884], ["O", 0.8626, 0.6498, 0.6749], ["N", 0.5735, 0.6816, 0.2979], ["Sc", 0.1865, 0.2788, 0.3994], ["N", 0.8404, 0.6031, 0.1538], ["Zr", 0.4931, 0.7266, 0.9077], ["N", 0.8866, 0.1309, 0.9405], ["O", 0.9992, 0.9767, 0.4522], ["O", 0.2155, 0.9069, 0.5429], ["O", 0.0091, 0.8213, 0.2239], ["O", 0.2596, 0.9065, 0.2609], ["O", 0.2273, 0.1752, 0.2138], ["Sc", 0.7547, 0.7353, 0.029], ["Sc", 0.2092, 0.5727, 0.4108], ["Sc", 0.878, 0.101, 0.3831], ["O", 0.3822, 0.7993, 0.7576], ["O", 0.3477, 0.7174, 0.4274], ["O", 0.36, 0.3553, 0.0522], ["O", 0.5604, 0.7777, 0.5261], ["Sc", 0.6373, 0.0591, 0.5895], ["O", 0.7927, 0.7706, 0.4388], ["Sc", 0.9036, 0.6872, 0.3239], ["Zr", 0.1739, 0.2578, 0.7645], ["O", 0.5997, 0.5267, 0.6066], ["O", 0.4495, 0.0119, 0.4881], ["O", 0.1235, 0.5488, 0.0054], ["Sc", 0.5115, 0.4481, 0.0016], ["Sc", 0.8824, 0.2672, 0.7787], ["N", 0.0259, 0.2136, 0.3378], ["Zr", 0.7391, 0.53, 0.7891], ["Sc", 0.0469, 0.0306, 0.8857], ["Sc", 0.2669, 0.5214, 0.13], ["O", 0.1048, 0.6438, 0.7337], ["Sc", 0.7497, 0.0081, 0.8606], ["Sc", 0.3912, 0.1756, 0.576], ["O", 0.987, 0.9242, 0.7355], ["Sc", 0.5667, 0.2188, 0.7974], ["O", 0.8641, 0.8716, 0.9523], ["O", 0.6349, 0.3689, 0.1262], ["Sc", 0.222, 0.6622, 0.8752], ["Zr", 0.6525, 0.8546, 0.3433], ["O", 0.0772, 0.0059, 0.0768], ["N", 0.6325, 0.1388, 0.9634], ["O", 0.3651, 0.2933, 0.7463], ["O", 0.3745, 0.2282, 0.3987], ["Sc", 0.9728, 0.7605, 0.806], ["Sc", 0.9047, 0.9461, 0.1207], ["O", 0.8055, 0.2621, 0.4391], ["O", 0.1191, 0.8111, 0.9238], ["Sc", 0.3567, 0.971, 0.8231], ["O", 0.0562, 0.6802, 0.4368], ["Sc", 0.9287, 0.3713, 0.3522], ["Sc", 0.4397, 0.3373, 0.2543], ["Zr", 0.9416, 0.5028, 0.0325], ["Sc", 0.723, 0.7628, 0.6194], ["Sc", 0.168, 0.8324, 0.1081], ["Sc", 0.002, 0.5248, 0.6308], ["O", 0.2085, 0.0521, 0.7747], ["O", 0.351, 0.5109, 0.5467], ["O", 0.7945, 0.5085, 0.3764], ["O", 0.8203, 0.4124, 0.6627], ["Sc", 0.3968, 0.7511, 0.2271], ["O", 0.5012, 0.9199, 0.2388], ["O", 0.7141, 0.9256, 0.6923], ["Sc", 0.3855, 0.8498, 0.5631], ["O", 0.0526, 0.3941, 0.7555], ["N", 0.3464, 0.7423, 0.0323], ["O", 0.3744, 0.0223, 0.9936], ["O", 0.6391, 0.6857, 0.7789], ["Sc", 0.6878, 0.3786, 0.5141], ["O", 0.0712, 0.4374, 0.4683], ["O", 0.8228, 0.3875, 0.9235], ["O", 0.8476, 0.1097, 0.1922], ["O", 0.4672, 0.1587, 0.181], ["Zr", 0.6654, 0.5312, 0.2283], ["O", 0.755, 0.8522, 0.187], ["O", 0.7319, 0.1592, 0.7306], ["Zr", 0.7741, 0.2321, 0.0507], ["O", 0.6061, 0.8702, 0.9627], ["O", 0.2162, 0.6633, 0.2364], ["O", 0.0139, 0.1596, 0.7219], ["O", 0.1495, 0.2151, 0.9488], ["O", 0.48, 0.0636, 0.7229]]}, "structure_after_r2scan": {"lattice_angstrom": [[10.894, -0.067, 0.027], [-0.067, 10.949, 0.118], [0.027, 0.118, 10.677]], "sites_fractional": [["O", 0.5609, 0.258, 0.5931], ["Sc", 0.4403, 0.4576, 0.7079], ["Sc", 0.0907, 0.0253, 0.6078], ["O", 0.8653, 0.6273, 0.9035], ["Sc", 0.373, 0.0522, 0.3108], ["O", 0.4485, 0.5321, 0.1699], ["O", 0.5617, 0.4363, 0.3746], ["Sc", 0.0459, 0.1838, 0.1482], ["O", 0.6171, 0.6108, 0.0138], ["O", 0.2607, 0.4236, 0.2947], ["Sc", 0.5353, 0.0129, 0.075], ["O", 0.3942, 0.5577, 0.8606], ["O", 0.587, 0.4035, 0.8306], ["O", 0.2029, 0.1968, 0.5751], ["Zr", 0.5036, 0.6025, 0.4637], ["Sc", 0.3055, 0.1847, 0.0545], ["O", 0.9353, 0.3494, 0.1449], ["O", 0.7088, 0.0133, 0.427], ["Sc", 0.1205, 0.8501, 0.392], ["O", 0.8639, 0.6517, 0.6695], ["N", 0.5754, 0.6814, 0.297], ["Sc", 0.1864, 0.2763, 0.3965], ["N", 0.8424, 0.6045, 0.1516], ["Zr", 0.4957, 0.7294, 0.9058], ["N", 0.8855, 0.1357, 0.9396], ["O", 0.0012, 0.977, 0.4505], ["O", 0.2189, 0.9106, 0.5415], ["O", 0.0085, 0.8162, 0.2273], ["O", 0.2569, 0.9035, 0.2622], ["O", 0.2244, 0.1701, 0.217], ["Sc", 0.7584, 0.7361, 0.0231], ["Sc", 0.2114, 0.5696, 0.4106], ["Sc", 0.8773, 0.1008, 0.385], ["O", 0.3825, 0.7993, 0.7552], ["O", 0.3496, 0.7149, 0.4281], ["O", 0.3633, 0.3556, 0.0592], ["O", 0.5623, 0.7778, 0.5258], ["Sc", 0.6342, 0.0633, 0.5869], ["O", 0.7948, 0.7714, 0.4361], ["Sc", 0.9039, 0.6794, 0.3296], ["Zr", 0.17, 0.2574, 0.7668], ["O", 0.6023, 0.5272, 0.6108], ["O", 0.4516, 0.0144, 0.4928], ["O", 0.1256, 0.5489, 0.0045], ["Sc", 0.5117, 0.4516, 0.0018], ["Sc", 0.882, 0.2679, 0.7756], ["N", 0.0239, 0.2141, 0.3364], ["Zr", 0.7397, 0.5298, 0.7849], ["Sc", 0.0371, 0.0244, 0.8826], ["Sc", 0.269, 0.5179, 0.1295], ["O", 0.1062, 0.6425, 0.7311], ["Sc", 0.7452, 0.0094, 0.8614], ["Sc", 0.3904, 0.1763, 0.58], ["O", 0.9868, 0.9226, 0.7285], ["Sc", 0.5655, 0.2178, 0.8], ["O", 0.8692, 0.8773, 0.949], ["O", 0.6302, 0.3701, 0.1304], ["Sc", 0.2242, 0.6637, 0.8729], ["Zr", 0.653, 0.8533, 0.3413], ["O", 0.0758, 0.0031, 0.0752], ["N", 0.6344, 0.1385, 0.9672], ["O", 0.3621, 0.2919, 0.7511], ["O", 0.3749, 0.2267, 0.3989], ["Sc", 0.9769, 0.7581, 0.7999], ["Sc", 0.9052, 0.9422, 0.1255], ["O", 0.8016, 0.2594, 0.4394], ["O", 0.1202, 0.8094, 0.9203], ["Sc", 0.3496, 0.9671, 0.8276], ["O", 0.0571, 0.6742, 0.4456], ["Sc", 0.9286, 0.3684, 0.3505], ["Sc", 0.444, 0.3359, 0.2549], ["Zr", 0.9426, 0.5041, 0.0293], ["Sc", 0.7257, 0.7696, 0.62], ["Sc", 0.168, 0.8316, 0.1079], ["Sc", 0.002, 0.5285, 0.6243], ["O", 0.2041, 0.0531, 0.7811], ["O", 0.3527, 0.5083, 0.5487], ["O", 0.7974, 0.5074, 0.3782], ["O", 0.8212, 0.4156, 0.6585], ["Sc", 0.3971, 0.7481, 0.2259], ["O", 0.4976, 0.9176, 0.2431], ["O", 0.7095, 0.9304, 0.6916], ["Sc", 0.3871, 0.8478, 0.5614], ["O", 0.0511, 0.3929, 0.7521], ["N", 0.3475, 0.7495, 0.0289], ["O", 0.3725, 0.0261, 0.9952], ["O", 0.6451, 0.6883, 0.7809], ["Sc", 0.6897, 0.3804, 0.5134], ["O", 0.0718, 0.4346, 0.464], ["O", 0.8219, 0.3898, 0.9213], ["O", 0.8515, 0.1063, 0.1928], ["O", 0.4658, 0.1563, 0.1827], ["Zr", 0.6645, 0.5339, 0.2258], ["O", 0.7496, 0.8535, 0.1796], ["O", 0.7297, 0.1614, 0.7291], ["Zr", 0.7756, 0.2325, 0.0524], ["O", 0.605, 0.8745, 0.9576], ["O", 0.2168, 0.6592, 0.2358], ["O", 0.0118, 0.1582, 0.7216], ["O", 0.1484, 0.2213, 0.956], ["O", 0.4759, 0.0653, 0.7296]]}, "run_times": ["r²SCAN and HSE06 on the channel's crystal in our DFT code (4 atoms): 11 s on 16 vCPUs (Intel Xeon).", "melt, quench and vibrations of the glass with PET-MAD, 6 runs (101 atoms): 845 to 1,764 s each on 4 vCPUs (AMD EPYC, Intel Xeon).", "r²SCAN relaxation of the glass in our DFT code, 6 runs (101 atoms): 99 to 674 s each on 16 vCPUs (AMD EPYC, Intel Xeon).", "levels of the glass in our DFT code, once with HSE06 and twice with dielectric-dependent PBE0, 6 runs (101 atoms): 219 to 542 s each on 16 vCPUs (AMD EPYC, Intel Xeon).", "melt and quench of the insulator on the channel with PET-MAD, 10 runs (290 atoms): 851 to 1,821 s each on 16 vCPUs (AMD EPYC, Intel Xeon).", "r²SCAN relaxation of the stack in our DFT code, 10 runs (380 atoms): 375 to 985 s each on 16 vCPUs (AMD EPYC, Intel Xeon)."]}